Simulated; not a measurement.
{"material": "Cd(0001) on Na₂O(111) (antifluorite structure)", "family": "metal films on oxides and halides", "design": {"metal": "Cd(0001)", "substrate": "Na2O(111)"}, "interface": "Cd(0001) on Na₂O(111) (antifluorite structure)", "metal_structure": "hcp", "model": "A clean film on a clean face, at 0 K. It is strained to a common cell with at least six of its atoms to a layer, and never to a smaller one or a multiple of that, even where the two lattices match, so it usually meets the face at many different sites. The work of adhesion is the work to part them, or twice the metal's surface energy if that is less. The contact angle follows from it by the Young–Dupré equation.", "method": "r²SCAN+rVV10 with PAW at 450 eV, in the DFT code. The learned potential PET-MAD searched for the face's reconstruction and the film's placing, and DFT relaxed the lowest that it found, with the ceramic's lower half held and the film's outer layers rigid. There is no dipole correction. Each material's crystal and surface energy, and an insulator's band edges, were calculated once beforehand, and aren't among this design's timed runs.", "check_against_measurements": {"summary": "The work of adhesion was compared with published wetting, mostly read at second hand (Harding 1970, Ogino 1973, Li 1992, Gladkikh 2015, and others). Nearly all is of liquid drops, whose works were divided by 0.78, the median ratio of the liquids' measured tensions to the calculated surface energies. On 46 pairs, changes were 0.73 J/m² off, against 0.84 for predicting none, but changes of substrate alone were no better than predicting none, and Fe, Co and Ni on silica came out about 1 J/m² too low. So the least change is supported only for a change of metal. A single contact angle, fitted to all pairs, does better, at 0.60. Pairs that reacted in the laboratory were left out, though some are allowed here, such as Ti on MgO. The angle was not scored, and the height and the barrier are unchecked. Three pairs that were found later, on Y₂O₃ and BaTiO₃, were missed by 0.4 to 0.6 J/m², and leave those figures nearly as they are. Only 16 of the listed crystals were compared, so the rest are unchecked, as are films of Sb, Bi and compounds.", "properties": {"work of adhesion": {"bar": "missed, with an error in a change of 0.73 J/m² where at most 0.45 was allowed, and 73% of signs right where 80% were needed", "least_change_taken_as_resolved": "0.8 J/m²"}}, "failed": {"a work of adhesion's change between two substrates": "an error in a change of 0.68 J/m², against a bar of 0.45 and 0.60 for predicting no change"}}, "caution": "Some of these results are doubtful; see the notes after them.", "work_of_adhesion_J_per_m2": 0.51, "work_to_part_J_per_m2": 0.51, "work_to_part_before_sides_relax_J_per_m2": 0.88, "work_to_part_by_PET_MAD_J_per_m2": 0.37, "given_back_as_sides_relax_J_per_m2": {"film": 0.18, "ceramic": 0.19}, "contact_angle_degrees": 84, "metal_surface_energy_J_per_m2": 0.46, "ceramic_surface_energy_mean_of_both_faces_J_per_m2": 0.49, "first_layer_above_highest_ceramic_atom_angstrom": 2.75, "first_layer_to_nearest_ceramic_atom": {"Cd–Na": {"least_angstrom": 2.9, "mean_angstrom": 3.26, "film_atoms": 12, "film_atoms_near_the_least": 5, "near_means_within_angstrom": 0.35}, "Cd–O": {"least_angstrom": 2.26, "mean_angstrom": 3.99, "film_atoms": 12, "film_atoms_near_the_least": 2, "near_means_within_angstrom": 0.35}}, "in_the_top_angstrom_of_a_cell_of_the_bare_face": "1 Na and 1 O", "area_angstrom2": 91.0, "film_principal_strains": [-0.0035, -0.0035], "angle_as_laid_between_film_shortest_in_plane_bond_and_face_shortest_repeat_degrees": 10.9, "k_mesh": [3, 3, 1], "electron_barrier_with_HSE06_edges_eV": 1.77, "ceramic_HSE06_gap_on_its_mesh_eV": 3.55, "barrier_range_over_the_middle_atoms_eV": 0.83, "barrier_definition": "The bulk's HSE06 conduction edge, lined up on the electrostatic potential at the slab's middle atoms, less the slab's r²SCAN+rVV10 Fermi level. The range is the span of those atoms' line-ups. That span is between single sites of a thin, relaxed slab, and isn't the mean's error. In 173 test designs the innermost atoms alone moved the mean by at most about 0.25 eV.", "bulk_HSE06_and_r2SCAN_edges_seconds_on_16_CPUs": 11, "crystals": ["Na₂O is indexed in Fm-3m, with a = 5.478 Å, as DFT relaxed it. It started from the Crystallography Open Database's entry 1010876, which PET-MAD relaxed first."], "structure_relaxed_by_PET_MAD": {"cell_angstrom": [[-9.684, 3.354, 0.0], [-7.747, -6.709, 0.0], [0.0, 0.0, 30.483]], "elements": ["Na", "Na", "Na", "Na", "Na", "Na", "Na", "O", "O", "O", "O", "O", "O", "O", "Na", "Na", "Na", "Na", "Na", "Na", "Na", "Na", "Na", "Na", "Na", "Na", "Na", "Na", "O", "O", "O", "O", "O", "O", "O", "Na", "Na", "Na", "Na", "Na", "Na", "Na", "Na", "Na", "Na", "Na", "Na", "Na", "Na", "O", "O", "O", "O", "O", "O", "O", "Na", "Na", "Na", "Na", "Na", "Na", "Na", "Cd", "Cd", "Cd", "Cd", "Cd", "Cd", "Cd", "Cd", "Cd", "Cd", "Cd", "Cd", "Cd", "Cd", "Cd", "Cd", "Cd", "Cd", "Cd", "Cd", "Cd", "Cd", "Cd", "Cd", "Cd", "Cd", "Cd", "Cd", "Cd", "Cd", "Cd", "Cd", "Cd", "Cd", "Cd", "Cd", "Cd", "Cd", "Cd", "Cd", "Cd", "Cd", "Cd", "Cd", "Cd", "Cd", "Cd", "Cd"], "positions_angstrom": [[-9.685, -1.12, 5.5], [-7.748, 2.235, 5.5], [-5.812, -1.12, 5.5], [-11.622, -4.474, 5.5], [-1.938, -1.12, 5.5], [-7.748, -4.474, 5.5], [-13.558, -1.12, 5.5], [-11.622, -2.238, 6.307], [-9.685, 1.116, 6.307], [-7.748, -2.238, 6.307], [-5.812, 1.116, 6.307], [-3.875, -2.238, 6.307], [-9.685, -5.592, 6.307], [-15.495, -2.238, 6.307], [-13.558, -3.356, 7.095], [-11.622, -0.002, 7.095], [-9.685, -3.356, 7.095], [-7.748, -0.002, 7.095], [-5.812, -3.356, 7.095], [-3.875, -0.002, 7.095], [-9.685, 3.353, 7.095], [-11.62, -2.237, 8.681], [-9.684, 1.118, 8.681], [-7.747, -2.237, 8.681], [-5.81, 1.118, 8.681], [-3.874, -2.237, 8.681], [-9.684, -5.591, 8.681], [-15.494, -2.237, 8.681], [-13.557, -3.354, 9.472], [-11.62, -0.0, 9.472], [-9.684, -3.354, 9.472], [-7.747, -0.0, 9.472], [-5.81, -3.354, 9.472], [-3.873, -0.0, 9.472], [0.0, 0.0, 9.472], [-9.699, -1.096, 10.257], [-7.766, 2.257, 10.266], [-5.809, -1.162, 10.239], [-11.616, -4.473, 10.23], [-1.91, -1.118, 10.257], [-7.762, -4.5, 10.236], [-13.54, -1.102, 10.279], [-13.53, -3.373, 11.788], [-11.61, 0.017, 11.997], [-9.708, -3.279, 11.877], [-7.673, 0.008, 11.76], [-5.847, -3.406, 11.921], [-3.975, -0.024, 11.852], [0.044, -0.006, 12.131], [-9.65, -1.098, 12.571], [-7.694, 2.221, 12.597], [-5.824, -1.15, 12.575], [-11.662, -4.463, 12.525], [-1.898, -1.105, 13.001], [-7.818, -4.474, 12.974], [-13.554, -1.127, 12.608], [-11.635, -2.256, 13.536], [-9.379, 0.943, 13.559], [-7.754, -1.998, 13.563], [-5.792, 1.136, 13.558], [-4.084, -2.35, 13.631], [-9.954, -5.487, 13.429], [-15.152, -2.416, 13.657], [-13.021, -3.248, 16.556], [-16.487, -3.612, 16.577], [-16.993, -6.48, 16.682], [-17.554, -1.212, 15.215], [-19.136, -4.409, 15.254], [-19.812, -7.127, 16.494], [-20.55, -2.082, 16.529], [-21.674, -4.785, 16.765], [-14.968, -1.004, 16.68], [-23.777, -2.543, 16.749], [-24.568, -5.395, 16.747], [-19.653, 0.673, 16.469], [-13.256, -1.548, 19.386], [-16.177, -2.119, 19.356], [-17.136, -4.893, 19.388], [-18.108, 0.098, 19.367], [-19.037, -2.685, 19.228], [-20.017, -5.452, 19.367], [-20.976, -0.434, 19.293], [-21.952, -3.21, 19.43], [-22.953, -6.03, 19.432], [-14.211, -4.325, 19.437], [-24.897, -3.78, 19.475], [-18.121, -7.703, 19.355], [-12.93, -3.223, 22.197], [-15.836, -3.782, 22.197], [-16.804, -6.578, 22.197], [-17.772, -1.546, 22.197], [-18.74, -4.342, 22.197], [-19.709, -7.137, 22.197], [-20.677, -2.105, 22.197], [-21.646, -4.901, 22.197], [-14.867, -0.987, 22.197], [-23.582, -2.664, 22.197], [-24.551, -5.46, 22.197], [-19.709, 0.69, 22.197], [-13.253, -1.546, 24.983], [-16.158, -2.105, 24.983], [-17.127, -4.901, 24.983], [-18.095, 0.131, 24.983], [-19.063, -2.664, 24.983], [-20.032, -5.46, 24.983], [-21.0, -0.428, 24.983], [-21.968, -3.223, 24.983], [-22.937, -6.019, 24.983], [-14.222, -4.342, 24.983], [-24.874, -3.782, 24.983], [-18.095, -7.696, 24.983]]}, "structure_relaxed_by_DFT": {"cell_angstrom": [[-9.684, 3.354, 0.0], [-7.747, -6.709, 0.0], [0.0, 0.0, 30.483]], "elements": ["Na", "Na", "Na", "Na", "Na", "Na", "Na", "O", "O", "O", "O", "O", "O", "O", "Na", "Na", "Na", "Na", "Na", "Na", "Na", "Na", "Na", "Na", "Na", "Na", "Na", "Na", "O", "O", "O", "O", "O", "O", "O", "Na", "Na", "Na", "Na", "Na", "Na", "Na", "Na", "Na", "Na", "Na", "Na", "Na", "Na", "O", "O", "O", "O", "O", "O", "O", "Na", "Na", "Na", "Na", "Na", "Na", "Na", "Cd", "Cd", "Cd", "Cd", "Cd", "Cd", "Cd", "Cd", "Cd", "Cd", "Cd", "Cd", "Cd", "Cd", "Cd", "Cd", "Cd", "Cd", "Cd", "Cd", "Cd", "Cd", "Cd", "Cd", "Cd", "Cd", "Cd", "Cd", "Cd", "Cd", "Cd", "Cd", "Cd", "Cd", "Cd", "Cd", "Cd", "Cd", "Cd", "Cd", "Cd", "Cd", "Cd", "Cd", "Cd", "Cd", "Cd", "Cd"], "positions_angstrom": [[-9.685, -1.12, 5.5], [-7.748, 2.235, 5.5], [-5.812, -1.12, 5.5], [-11.622, -4.474, 5.5], [-1.938, -1.12, 5.5], [-7.748, -4.474, 5.5], [-13.558, -1.12, 5.5], [-11.622, -2.238, 6.307], [-9.685, 1.116, 6.307], [-7.748, -2.238, 6.307], [-5.812, 1.116, 6.307], [-3.875, -2.238, 6.307], [-9.685, -5.592, 6.307], [-15.495, -2.238, 6.307], [-13.558, -3.356, 7.095], [-11.622, -0.002, 7.095], [-9.685, -3.356, 7.095], [-7.748, -0.002, 7.095], [-5.812, -3.356, 7.095], [-3.875, -0.002, 7.095], [-9.685, 3.353, 7.095], [-11.62, -2.237, 8.681], [-9.684, 1.118, 8.681], [-7.747, -2.237, 8.681], [-5.81, 1.118, 8.681], [-3.874, -2.237, 8.681], [-9.684, -5.591, 8.681], [-15.494, -2.237, 8.681], [-13.557, -3.354, 9.472], [-11.62, 0.0, 9.472], [-9.684, -3.354, 9.472], [-7.747, 0.0, 9.472], [-5.81, -3.354, 9.472], [-3.873, 0.0, 9.472], [0.0, 0.0, 9.472], [-9.698, -1.098, 10.26], [-7.768, 2.259, 10.271], [-5.811, -1.159, 10.243], [-11.618, -4.473, 10.235], [-1.906, -1.119, 10.251], [-7.757, -4.495, 10.227], [-13.543, -1.099, 10.283], [-13.53, -3.369, 11.791], [-11.61, 0.012, 12.003], [-9.706, -3.285, 11.888], [-7.675, 0.008, 11.771], [-5.849, -3.405, 11.947], [-3.968, -0.026, 11.861], [0.041, 0.007, 12.153], [-9.65, -1.102, 12.584], [-7.696, 2.225, 12.61], [-5.82, -1.149, 12.59], [-11.661, -4.463, 12.538], [-1.894, -1.112, 13.053], [-7.819, -4.471, 13.034], [-13.553, -1.125, 12.622], [-11.638, -2.257, 13.557], [-9.392, 0.949, 13.562], [-7.758, -2.015, 13.579], [-5.799, 1.137, 13.558], [-4.058, -2.34, 13.639], [-9.959, -5.488, 13.465], [-15.158, -2.406, 13.671], [-13.025, -3.226, 16.636], [-16.351, -3.654, 16.53], [-16.948, -6.501, 16.681], [-17.579, -1.237, 15.287], [-19.098, -4.39, 15.314], [-19.776, -7.126, 16.534], [-20.608, -2.09, 16.54], [-21.662, -4.82, 16.765], [-14.953, -0.977, 16.682], [-23.724, -2.56, 16.766], [-24.576, -5.388, 16.741], [-19.676, 0.654, 16.539], [-13.266, -1.547, 19.362], [-16.196, -2.112, 19.329], [-17.153, -4.876, 19.332], [-18.115, 0.117, 19.341], [-19.06, -2.667, 19.309], [-20.03, -5.452, 19.352], [-20.984, -0.422, 19.324], [-21.956, -3.212, 19.404], [-22.963, -6.031, 19.407], [-14.223, -4.323, 19.413], [-24.897, -3.765, 19.441], [-18.122, -7.684, 19.339], [-12.932, -3.223, 22.127], [-15.837, -3.782, 22.127], [-16.806, -6.577, 22.127], [-17.774, -1.546, 22.127], [-18.742, -4.341, 22.127], [-19.711, -7.136, 22.127], [-20.679, -2.105, 22.127], [-21.647, -4.9, 22.127], [-14.869, -0.986, 22.127], [-23.584, -2.664, 22.127], [-24.552, -5.459, 22.127], [-19.711, 0.691, 22.127], [-13.255, -1.546, 24.912], [-16.16, -2.105, 24.912], [-17.128, -4.9, 24.912], [-18.097, 0.132, 24.912], [-19.065, -2.664, 24.912], [-20.034, -5.459, 24.912], [-21.002, -0.428, 24.912], [-21.97, -3.223, 24.912], [-22.939, -6.018, 24.912], [-14.223, -4.341, 24.912], [-24.875, -3.782, 24.912], [-18.097, -7.696, 24.912]]}, "notes_on_the_results": {"warnings": ["The first layer has been pulled out of shape. For 2 of its 12 Cd, the nearest atom of the film's other layers is 4.28 to 4.31 Å away, against 3.27 Å as it was laid. Parting the film just behind that layer wasn't calculated.", "The ceramic's top, from which the height is taken, is at its highest Na, and 0.23 Å above the bare face's. Of the atoms in its outer 1 Å, 6 of 7 Na have risen by 0.11 to 0.23 Å and 2 of 7 O have risen by 0.40 to 0.42 Å. The rest have kept their heights within 0.1 Å.", "In every placing that PET-MAD tried, some atom left its layer, so this interface is not abrupt."]}, "run_times": ["search of a film's placings with PET-MAD (111 atoms): 97 s on 16 vCPUs (AMD EPYC).", "r²SCAN+rVV10 relaxation of a slab, 5 runs (48 to 111 atoms): 44 to 533 s each on 16 vCPUs (AMD EPYC, Intel Xeon).", "r²SCAN+rVV10 levels of a slab (111 atoms): 80 s on 16 vCPUs (AMD EPYC)."]}